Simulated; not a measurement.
{"formula": "LiSbF6", "space_group": "R-3", "property": "point defect", "of": {"defect": "Sb on Li's site"}, "method": {"name": "r²SCAN supercell at one k-point, searched from several starting structures in PBEsol, corrected for its size, and set against HSE06's band edges", "program": "VASP 6.6.1, with our DFT code for the band edges and the permittivity, and pydefect 0.10.1 for the correction"}, "notes": ["Charges from +4 to −2 were calculated, in a supercell of 64 atoms whose images lie 10.2 Å apart. There, at one mean-value k-point, away from Γ, VASP relaxed 24 defect structures with PBEsol, and then, with r²SCAN, the best at each charge that the defect held. A relaxation stops, often at its first step in the second functional, once it is predicted to gain under 4 meV more in the first or 8 meV in the second, and that gain is counted. One that runs out of steps may have up to 50 meV left. The size correction (after Kumagai and Oba) uses a static permittivity of 4.7 to 5.2 by axis.", "Only the nearest neighbours are listed, so longer bonds may be left out.", "The remaining notes are on the crystal's structure and ground state.", "The gap of a halide in r²SCAN is typically 25 to 35% too narrow, by our tests."], "caution": "Some of these results are doubtful; see the notes after them.", "structure": {"cell": {"a": 5.09, "c": 13.609}, "sites": [["Li", "3a", 0, 0, 0], ["Sb", "3b", 0, 0, 0.5], ["F", "18f", 0.0113, 0.3856, 0.2471]], "relaxed_in": "r²SCAN", "starting_structure": "a calculated one from the Materials Project"}, "values": {"stable_charges": null, "transition_levels": null, "formation_energy_with_fermi_level_at_valence_band_top_eV": null, "formation_energy_with_fermi_level_in_mid_gap_eV": null}, "ground_state": {"method": "r²SCAN", "program": "our DFT code", "energy_above_hull_meV_per_atom": 0, "magnetic_order": "none"}, "notes_on_the_results": {"notes": ["The band edges are HSE06's, by our DFT code, 7.8 eV apart. Aligned by the mean electrostatic potential, HSE06's valence-band top lies 1.16 eV below r²SCAN's, and its conduction-band bottom 0.48 eV above r²SCAN's, whose gap is 6.12 eV with the supercell's settings. These values leave out spin–orbit coupling, which hardly changes the ground state's gap. Unless it is said below, a deep level stays put while those edges move, so its depth changes by that edge's shift.", "The defect's levels aren't settled, since at a charge of 0 and −2 the whole cell rearranged. Started from the same rearrangement, the perfect supercell gains nothing that matters in PBEsol, so the rearrangement is the defect's own, and reaches too far for this cell.", "The study goes on without counting those runs of the defect, so none of the numbers below is settled. That leaves no calculated state at a charge of −2, though one there may be stable. It may lie far lower, so any formation energy below may be far too high, and any charge beyond those that were calculated is a guess. As the Fermi level rises through the gap, the defect's charge goes from +4 to +2, then 0, then −1. (+4/+2) lies 1.40 eV above the valence-band top and 6.36 eV below the conduction-band bottom. It takes more than one electron at once (negative U), and there the charge +3 lies 0.23 eV higher. (+2/0) lies 5.15 eV above the valence-band top and 2.61 eV below the conduction-band bottom. It takes more than one electron at once (negative U), and there the charge +1 lies 0.24 eV higher. (0/−1) lies 6.85 eV above the valence-band top and 0.91 eV below the conduction-band bottom.", "At a charge of +4, it has 6 F at 1.90 Å, where Li had 6 F at 2.01 Å. At a charge of +2, it has 6 F at 2.19 Å, where Li had 6 F at 2.01 Å. At a charge of 0, it has 4 F at 1.95 to 2.27 Å, where Li had 6 F at 2.01 Å (of which 3 F are now 2.42 to 2.58 Å away), and lies 0.6 Å off the site, and one F atom has moved 1.4 Å towards the defect's site. At a charge of −1, with one unpaired electron and 39% of the atoms' spin on one Sb, it has 4 F at 1.97 to 2.35 Å, where Li had 6 F at 2.01 Å (of which 3 F are now 2.42 to 2.63 Å away), and lies 0.5 Å off the site, and one F atom has moved 1.5 Å towards the defect's site.", "Formation energy, not settled: 0.66 eV with the Fermi level in mid-gap (−9.91 eV at the valence-band top and 2.30 eV at the conduction-band bottom), under the conditions of growth that favour the defect most, with chemical potentials, counted from the elements at 0 K, of −1.42 eV for Sb and −3.51 eV for Li, in equilibrium with solid SbF₃ from the Materials Project. Under the conditions that favour it least, it costs 6.99 eV more. Where the energy is below zero, the defect would form until it had moved the Fermi level.", "At a charge of 0 the defect can capture a hole from the valence-band top, which frees 4.92 eV. Its luminescence isn't settled, since its levels aren't, so these numbers are only for information. The atoms then move, by 5.4 amu^½ Å in mass-weighted distance, and give 1.63 eV to phonons, so the emission peaks at 3.28 eV. Of that relaxation, 0.42 eV is the correction for the cell's size, mostly for the ions' polarisation beyond it. The motion and its forces are only those within the cell. By the forces that set off that motion, the phonons' mean energy is 47 meV, and so the Huang–Rhys factor is 35. That makes the band 0.65 eV wide at half its height in the cold, and 0.77 eV at 300 K. The two states' parabolas cross 1.7 eV up, which is the classical barrier to capture without light. Any error in HSE06's gap passes into these energies. This capture is at the level (+1/0), 4.92 eV above the valence-band top and 2.85 eV below the conduction-band bottom. That isn't among the levels above, since the state at a charge of +1 misses being stable by 0.24 eV where it comes nearest. In that state, with one unpaired electron and 38% of the atoms' spin on one Sb, it has 6 F at 2.02 to 2.40 Å, where Li had 6 F at 2.01 Å (of which 1 F is now 2.54 Å away), and lies 0.6 Å off the site, and one F atom has moved 1.1 Å towards the defect's site.", "At a charge of +4, 0 and −2 at least one starting structure didn't settle, or rearranged the whole cell, and is left out.", "These further numbers aren't settled. States at a charge of 0 and −2 aren't counted, since the whole cell rearranged. If they are counted, then by r²SCAN's own states, at +4, +3, +2, +1, 0, −1 and −2, (+2/0) lies 2.70 eV below the conduction-band bottom, and (0/−2) lies 0.96 eV below the conduction-band bottom.", "The remaining notes are on the crystal's structure and ground state.", "Learned potentials relaxed some other structures of this formula and put them higher, and DFT didn't calculate them, so one may still be lower."], "on_the_method": {"known_error": "This sort of defect wasn't checked systematically, but donors' levels deeper than 0.1 eV were 0.4 eV from measured ones on average, and anion vacancies' 0.6 eV; formation energies were 0.5 eV off for Schottky and Frenkel pairs, nearly all in halides, and a like calculation of neutral oxygen vacancies was 0.8 eV off."}}, "run_times": {"this_property": ["Our DFT code, r²SCAN single point (8 atoms, 98 k-points): 5 s on 4 vCPUs (AMD EPYC).", "Our DFT code, HSE06 single point with band energies (8 atoms, 4×4×4 k-mesh, bands at 1 k-point): 11 s on 16 vCPUs (AMD EPYC).", "Our DFT code, r²SCAN single point with band energies (8 atoms, 6×6×6 k-mesh, bands at 4 k-points): 4 s on 4 vCPUs (AMD EPYC).", "Our DFT code, r²SCAN DFPT Γ-point phonons, permittivity and Born charges with their ground state (8 atoms, 98 k-points, further k-points of its own for the field's response): 11 s on 16 vCPUs (AMD EPYC).", "pydefect, finite-size charge corrections, 27 runs: 2 to 3 s each on 4 vCPUs, summing to 63 s.", "Its runs, timed or not, include those on the perfect crystal, and any on an element, but not those behind its hull of competing phases."]}}